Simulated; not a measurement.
{"material": "amorphous SiO₂/largely crystalline HfO₂ with an oxide layer of 50% B and 50% Sc, at 10.9×10¹⁴ cations/cm²", "family": "thinner and thicker dipole layers between amorphous silica and largely crystalline hafnia", "design": {"dopant": "Sc", "codopant": "B", "share": 50, "cations": 12}, "added_cations_1e14_per_cm2": {"B": 5.44, "Sc": 5.44}, "method": "Learned potentials made this structure. NEP89 quenched the two films, and PET-MAD relaxed them, and then, with every mass set to 25 u, melted the middle of the stack at 5000 K, held it at 3200 K for 4.5 ps, cooled it to 1400 K in 9 ps and then to 100 K, and relaxed it. r²SCAN at 500 eV (PAW, Γ point, dipole correction) then relaxed it for up to 12 steps, towards 0.12 eV/Å. Atoms tagged 0 stayed where the potentials put them, and those tagged 2 moved as one body. The undoped stacks' and crystalline oxides' values were calculated beforehand in the DFT code, with the same PAW files. A threshold shift is the vacuum step of a blank, which is the same stack with a layer of HfO₂, less this stack's. The blank's layer has as many cations as this one. What HSE06 adds to the blank is taken from a blank with eight. No cell was tested for whether bonds still join the silica to the hafnia.", "check_against_measurements": "At this dose the method failed its check. With La, Al and Y, mean shifts from the blank were 0.37 V off, where predicting no shift gives 0.29, though the three came out in the measured order. From the stack with no layer, which wasn't the check's zero, they were 0.20 V off. The measured values were interpolated or scaled from other doses, and the other elements and quantities are unchecked at this one. No measured shift was compared for B. Measured with Sc alone, in other stacks: −0.05 V for a whole film of its oxide, with fixed charge taken out (Adachi et al., ECS Transactions 11(4), 157, 2007).", "limits": "There is no silicon channel, gate metal or fixed charge, and the layer was put at the interface by hand. The potentials have no explicit long-range electrostatics. PET-MAD's energies favour large dipoles more than r²SCAN's do, so it probably exaggerates differences between layers. The slab's free faces can set its gap. The melt's height is fixed by an assumed volume for each oxide, which the added thickness mostly repeats.", "note": "This is one small glass. Its step scatters from glass to glass by 0.6 to 1.2 V, depending on the layer, so only the mean of many is a prediction. A state's shares are as the DFT code divides it among the atoms, and another division would give other shares.", "zero_of_the_shifts": "The blank only adds HfO₂ to HfO₂, which should shift nothing, yet its vacuum step lies 0.41 ± 0.05 V from that of the stack with no layer, for an unknown cause. So the zero of these shifts is unsure by about that much, and those from the blank were mostly more negative than the measured ones. This layer's mean shift is negative from the blank and positive from the stack with no layer, so the calculation doesn't show which way it moves a threshold.", "threshold_shift_of_all_cells_V": {"mean": -0.246, "standard_error": 0.081, "cells": 127, "mean_from_the_stack_with_no_layer": 0.161}, "r2SCAN": {"vacuum_step_hafnia_less_silica_eV": -2.242, "slab_gap_eV": 3.987, "highest_filled_state_shares": {"O": 0.95, "Si": 0.03, "Hf": 0.0, "Sc": 0.02, "B": 0.01}, "lowest_empty_state_shares": {"O": 0.39, "Si": 0.0, "Hf": 0.61, "Sc": 0.01, "B": 0.0}, "threshold_shift_V": 1.175, "largest_force_left_eV_per_angstrom": 0.074, "dopants": {"B": {"effective_coordination_number": 2.96, "oxygen_bond_angstrom": 1.374, "share_of_its_oxygens_on_Si": 0.22, "share_of_its_oxygens_on_Hf": 0.56}, "Sc": {"effective_coordination_number": 4.88, "oxygen_bond_angstrom": 2.099, "share_of_its_oxygens_on_Si": 0.38, "share_of_its_oxygens_on_Hf": 0.46}}, "Si_O_Si_bridges": 42, "oxygens_on_one_Si": 12, "O_O_bonds": 0}, "structure_from_the_learned_potentials": {"cell_angstrom": [10.5, 10.5, 30.0], "elements": "O O Si O Si O Si O O O O Si O Si O O Si O O O O O O Si O O O O Si O O O Si Si Si O O Si O O Si O Si O O Si Si O O Si O Si Si O Si Si O O O O O O O O O O O Si O O Si Si Hf O O Hf O Hf Hf O O O O O O Hf O Hf O O O O O Hf Hf O Hf Hf O O Hf Hf O O Hf Hf Hf O O Hf O Hf O O O O O O Hf Hf O O O Hf O Hf O O O O O O O O O O O O Hf O O O Hf Hf O O O O Sc O O B B O O O O O O O Sc O B O Sc O Sc Sc B B O Sc B O", "tags": "111000110001001010101111110011110111101001001100010100001011100110110101222222112212222211212222122111211211212111222212121211211121111121121121111111111111111111111111111111", "positions_angstrom": [[4.922, 2.783, 9.136], [4.978, 5.186, 9.957], [1.068, 5.877, 10.871], [10.055, 2.446, 9.144], [4.059, 4.326, 6.194], [10.076, 6.903, 7.985], [4.128, 5.363, 11.379], [6.595, 8.574, 16.49], [9.13, 8.247, 6.107], [6.52, 6.773, 7.948], [8.006, 0.011, 6.039], [5.892, 7.364, 11.838], [5.602, 4.932, 6.128], [1.937, 6.441, 5.886], [1.267, 7.217, 9.937], [5.473, 0.71, 6.776], [7.827, 3.862, 14.784], [7.048, 4.171, 8.18], [7.556, 3.791, 13.194], [9.766, 10.467, 7.892], [9.102, 0.312, 10.322], [5.774, 7.896, 10.281], [5.067, 0.144, 13.675], [1.561, 7.999, 14.682], [2.545, 5.229, 11.239], [9.15, 7.464, 14.134], [3.003, 5.303, 5.348], [2.064, 6.485, 7.511], [6.596, 4.46, 12.093], [6.954, 3.678, 10.717], [2.173, 3.017, 9.594], [8.738, 5.144, 15.182], [3.913, 1.186, 6.62], [8.381, 9.535, 10.999], [5.995, 3.964, 9.448], [7.667, 0.04, 14.169], [0.18, 6.097, 12.174], [9.46, 9.825, 6.402], [4.969, 4.31, 12.343], [7.665, 1.368, 8.233], [1.809, 9.397, 6.143], [8.157, 8.29, 9.934], [6.841, 5.403, 7.125], [6.835, 9.361, 8.152], [6.897, 6.068, 11.993], [0.643, 3.129, 10.142], [6.793, 7.977, 9.007], [0.389, 10.054, 5.618], [3.007, 0.001, 5.91], [6.447, 10.019, 13.159], [3.948, 2.685, 5.901], [3.393, 2.923, 8.587], [1.074, 7.456, 8.346], [0.328, 6.162, 5.581], [9.141, 1.09, 8.908], [9.542, 6.713, 6.459], [6.288, 8.358, 13.077], [3.537, 4.511, 7.674], [2.218, 1.442, 13.574], [4.551, 9.694, 17.217], [0.312, 4.704, 10.037], [3.166, 1.264, 8.066], [1.465, 8.93, 7.706], [0.628, 2.531, 11.644], [4.383, 6.821, 12.052], [2.218, 7.992, 5.381], [9.244, 8.914, 12.204], [8.891, 0.944, 14.723], [8.254, 5.712, 6.345], [1.877, 6.501, 14.268], [6.946, 0.243, 7.282], [0.808, 2.166, 13.236], [9.833, 8.82, 24.215], [2.829, 2.322, 22.646], [8.078, 4.726, 24.642], [8.081, 0.912, 23.127], [9.827, 2.324, 22.643], [4.58, 0.912, 23.13], [2.767, 7.843, 20.507], [6.216, 4.372, 19.127], [2.829, 7.57, 22.63], [1.081, 9.964, 24.647], [4.548, 1.78, 16.37], [8.084, 9.968, 24.648], [9.831, 5.043, 22.827], [6.331, 8.821, 24.219], [6.329, 10.297, 22.837], [1.082, 6.158, 23.11], [5.427, 1.878, 18.581], [8.173, 6.449, 21.029], [4.577, 9.968, 24.652], [1.012, 1.247, 20.983], [9.836, 7.57, 22.627], [2.831, 3.576, 24.228], [6.33, 3.579, 24.223], [8.078, 2.282, 24.599], [4.798, 5.795, 18.625], [9.829, 3.577, 24.225], [9.832, 10.297, 22.831], [6.595, 6.871, 19.061], [4.596, 0.004, 19.281], [8.034, 5.282, 19.42], [4.582, 2.28, 24.603], [4.496, 6.56, 20.624], [6.301, 8.098, 20.573], [1.081, 0.911, 23.125], [9.839, 2.642, 20.393], [9.852, 6.585, 18.983], [1.08, 7.522, 24.586], [9.872, 7.823, 20.556], [1.081, 4.72, 24.643], [1.015, 5.192, 19.022], [4.562, 3.773, 21.133], [0.715, 9.313, 17.664], [6.331, 5.044, 22.822], [8.083, 7.528, 24.581], [6.326, 2.323, 22.643], [2.832, 5.041, 22.829], [2.878, 2.822, 20.628], [8.081, 6.161, 23.108], [1.106, 6.477, 20.942], [4.582, 4.725, 24.644], [8.115, 9.048, 21.124], [2.83, 8.819, 24.218], [10.349, 1.655, 18.637], [1.026, 0.089, 19.28], [1.076, 2.277, 24.6], [4.53, 9.061, 20.766], [0.993, 9.027, 20.659], [6.558, 5.763, 16.739], [6.333, 7.574, 22.629], [2.816, 9.458, 19.06], [2.774, 1.559, 18.967], [9.636, 4.127, 18.894], [8.28, 0.966, 20.822], [3.147, 4.266, 19.066], [4.584, 7.527, 24.581], [2.707, 9.042, 15.217], [6.082, 2.808, 20.504], [2.83, 10.295, 22.834], [1.053, 3.801, 20.547], [4.605, 1.236, 20.94], [4.581, 6.16, 23.108], [3.096, 2.946, 17.375], [9.422, 0.428, 16.172], [10.07, 1.129, 13.633], [1.287, 4.015, 17.313], [8.011, 3.614, 20.724], [0.164, 5.485, 13.995], [7.027, 10.239, 11.641], [0.573, 3.518, 14.135], [9.79, 8.362, 13.313], [8.49, 10.173, 20.402], [8.625, 2.523, 15.234], [4.577, 7.418, 17.289], [0.817, 7.613, 16.176], [9.13, 8.279, 16.892], [1.882, 1.652, 16.372], [2.469, 6.814, 18.696], [6.485, 9.712, 19.19], [3.458, 0.564, 14.774], [6.334, 3.806, 15.441], [5.82, 4.702, 16.327], [0.56, 8.788, 13.684], [2.722, 8.43, 17.267], [4.55, 4.512, 16.894], [7.916, 9.978, 17.43], [7.946, 7.066, 15.699], [10.478, 8.439, 16.918], [5.66, 1.572, 17.182], [6.826, 1.015, 16.882], [0.106, 2.35, 16.681], [5.323, 8.559, 16.977], [9.342, 9.806, 19.368]]}, "structure_after_r2SCAN": {"cell_angstrom": [10.5, 10.5, 30.0], "elements": "O O Si O Si O Si O O O O Si O Si O O Si O O O O O O Si O O O O Si O O O Si Si Si O O Si O O Si O Si O O Si Si O O Si O Si Si O Si Si O O O O O O O O O O O Si O O Si Si Hf O O Hf O Hf Hf O O O O O O Hf O Hf O O O O O Hf Hf O Hf Hf O O Hf Hf O O Hf Hf Hf O O Hf O Hf O O O O O O Hf Hf O O O Hf O Hf O O O O O O O O O O O O Hf O O O Hf Hf O O O O Sc O O B B O O O O O O O Sc O B O Sc O Sc Sc B B O Sc B O", "tags": "111000110001001010101111110011110111101001001100010100001011100110110101222222112212222211212222122111211211212111222212121211211121111121121121111111111111111111111111111111", "positions_angstrom": [[4.924, 2.773, 9.122], [5.002, 5.179, 9.958], [1.101, 5.87, 10.807], [10.055, 2.446, 9.144], [4.059, 4.326, 6.194], [10.076, 6.903, 7.985], [4.148, 5.355, 11.373], [6.636, 8.69, 16.182], [9.13, 8.247, 6.107], [6.52, 6.773, 7.948], [8.006, 0.011, 6.039], [5.905, 7.359, 11.822], [5.602, 4.932, 6.128], [1.937, 6.441, 5.886], [1.29, 7.246, 9.939], [5.473, 0.71, 6.776], [7.92, 3.871, 14.69], [7.048, 4.171, 8.18], [7.642, 3.832, 13.11], [9.766, 10.467, 7.892], [9.127, 0.308, 10.31], [5.786, 7.906, 10.283], [5.103, 0.164, 13.52], [1.661, 7.954, 14.42], [2.568, 5.227, 11.206], [9.262, 7.391, 13.956], [3.003, 5.303, 5.348], [2.064, 6.485, 7.511], [6.618, 4.459, 12.048], [6.955, 3.643, 10.693], [2.188, 3.006, 9.576], [8.821, 5.142, 15.129], [3.913, 1.186, 6.62], [8.386, 9.513, 10.909], [5.995, 3.947, 9.43], [7.711, 0.064, 13.997], [0.183, 6.001, 12.104], [9.46, 9.825, 6.402], [4.999, 4.312, 12.348], [7.665, 1.368, 8.233], [1.809, 9.397, 6.143], [8.187, 8.253, 9.872], [6.841, 5.403, 7.125], [6.835, 9.361, 8.152], [6.915, 6.069, 11.96], [0.656, 3.178, 10.07], [6.793, 7.977, 9.007], [0.389, 10.054, 5.618], [3.007, 0.001, 5.91], [6.473, 10.018, 13.039], [3.948, 2.685, 5.901], [3.402, 2.919, 8.564], [1.074, 7.456, 8.346], [0.328, 6.162, 5.581], [9.141, 1.09, 8.908], [9.542, 6.713, 6.459], [6.34, 8.348, 13.059], [3.537, 4.511, 7.674], [2.273, 1.456, 13.369], [4.581, 9.848, 16.834], [0.369, 4.753, 9.888], [3.166, 1.264, 8.066], [1.465, 8.93, 7.706], [0.612, 2.699, 11.61], [4.402, 6.812, 12.055], [2.218, 7.992, 5.381], [9.238, 8.901, 12.108], [8.946, 0.947, 14.536], [8.254, 5.712, 6.345], [1.989, 6.437, 14.093], [6.946, 0.243, 7.282], [0.856, 2.177, 13.126], [9.909, 8.93, 23.863], [2.905, 2.433, 22.294], [8.154, 4.837, 24.29], [8.157, 1.023, 22.775], [9.903, 2.435, 22.292], [4.656, 1.023, 22.778], [2.83, 7.958, 20.162], [6.314, 4.474, 18.748], [2.905, 7.681, 22.278], [1.157, 10.075, 24.295], [4.628, 1.896, 16.05], [8.16, 10.079, 24.296], [9.907, 5.154, 22.475], [6.407, 8.932, 23.867], [6.405, 10.408, 22.486], [1.158, 6.269, 22.758], [5.481, 2.004, 18.254], [8.252, 6.559, 20.687], [4.653, 10.078, 24.301], [1.07, 1.332, 20.639], [9.912, 7.681, 22.275], [2.907, 3.686, 23.876], [6.406, 3.69, 23.871], [8.155, 2.393, 24.247], [4.891, 5.904, 18.288], [9.905, 3.687, 23.874], [9.908, 10.408, 22.48], [6.703, 6.966, 18.715], [4.656, 0.109, 18.947], [8.128, 5.378, 19.091], [4.658, 2.391, 24.251], [4.586, 6.68, 20.269], [6.37, 8.196, 20.222], [1.157, 1.022, 22.774], [9.924, 2.738, 20.037], [9.943, 6.688, 18.656], [1.157, 7.633, 24.234], [9.946, 7.937, 20.209], [1.157, 4.831, 24.292], [1.098, 5.283, 18.696], [4.658, 3.893, 20.784], [0.764, 9.332, 17.375], [6.407, 5.154, 22.47], [8.159, 7.639, 24.229], [6.402, 2.434, 22.291], [2.908, 5.151, 22.478], [2.968, 2.938, 20.291], [8.157, 6.272, 22.756], [1.181, 6.582, 20.609], [4.658, 4.836, 24.292], [8.175, 9.161, 20.789], [2.906, 8.93, 23.866], [10.439, 1.776, 18.297], [1.092, 0.206, 18.909], [1.152, 2.388, 24.248], [4.597, 9.172, 20.432], [1.062, 9.131, 20.306], [6.487, 5.92, 16.349], [6.409, 7.684, 22.277], [2.889, 9.567, 18.724], [2.853, 1.658, 18.659], [9.73, 4.233, 18.566], [8.348, 1.075, 20.487], [3.218, 4.368, 18.746], [4.66, 7.638, 24.229], [2.772, 9.031, 14.941], [6.168, 2.922, 20.147], [2.907, 10.406, 22.482], [1.133, 3.897, 20.22], [4.687, 1.35, 20.6], [4.657, 6.27, 22.757], [3.18, 3.028, 17.067], [9.502, 0.408, 15.951], [10.122, 1.123, 13.45], [1.374, 4.093, 16.983], [8.089, 3.724, 20.382], [0.226, 5.466, 13.936], [7.006, 10.186, 11.507], [0.621, 3.437, 14.179], [9.87, 8.294, 13.121], [8.552, 10.283, 20.069], [8.71, 2.519, 15.078], [4.64, 7.587, 17.071], [0.852, 7.624, 15.896], [9.164, 8.312, 16.616], [1.992, 1.656, 16.122], [2.519, 6.909, 18.374], [6.54, 9.805, 18.854], [3.505, 0.592, 14.605], [6.44, 3.779, 15.359], [5.825, 4.782, 16.035], [0.665, 8.693, 13.392], [2.752, 8.497, 16.971], [4.546, 4.629, 16.563], [7.98, 10.046, 17.134], [7.939, 7.143, 15.428], [10.514, 8.459, 16.634], [5.739, 1.686, 16.857], [6.9, 1.104, 16.602], [0.232, 2.486, 16.28], [5.364, 8.709, 16.658], [9.396, 9.92, 19.033]]}, "run_times": ["melt and quench of 2 cells with the learned potential PET-MAD, 64 runs (174 atoms): 3,039 to 5,379 s each on 4 vCPUs (AMD EPYC).", "r²SCAN relaxation, 127 runs (174 atoms): 98 to 826 s each on 16 vCPUs (AMD EPYC, Intel Xeon).", "HSE06 single point, 4 runs (174 atoms): 584 to 919 s each on 16 vCPUs (AMD EPYC, Intel Xeon)."]}